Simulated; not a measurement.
{"formula": "Cs2Ag2TiS4", "space_group": "P4_2/mcm", "property": "relaxed structure and ground state", "method": {"name": "PBEsol", "program": "dft", "in_general": "The crystal is relaxed with density functional theory in a plane-wave PAW code, using PBEsol, a GGA functional, with spin. DFT starts from a learned potential's guess (PET-MAD or PET-OMat) where that lies near the starting structure, and from the starting structure too where the guess goes far. A few collinear magnetic orders are tried wherever a moment survives, and the relaxation keeps the starting symmetry unless such an order lowers it. All this is at 0 K, for perfectly ordered crystals, without zero-point energy, spin–orbit coupling, a Hubbard U or long-range dispersion forces."}, "values": {"volume_Å3_per_atom": 26.6, "density_g_per_cm3": 4.56, "formation_energy_eV_per_atom": -1.045, "band_gap_eV": 1.45, "least_direct_gap_eV": 1.84, "magnetic_order": "none"}, "structure": {"cell": {"a": 5.933, "c": 13.601}, "sites": [["Cs", "4i", 0.2674, 0.2674, 0], ["Ag", "4e", 0, 0.5, 0.25], ["Ti", "2b", 0, 0, 0.25], ["S", "8o", 0.218, 0.218, 0.3508]], "relaxed_in": "PBEsol", "starting_structure": "a measured one from the Crystallography Open Database", "before_relaxation": {"space_group": "P4_2/mcm", "cell": {"a": 6.024, "c": 13.566}, "sites": [["Cs", "4i", 0.2714, 0.2714, 0], ["Ag", "4e", 0, 0.5, 0.25], ["Ti", "2b", 0, 0, 0.25], ["S", "8o", 0.2148, 0.2148, 0.3519]]}}, "measured": ["Measured at 153 K: a = 6.024 Å and c = 13.566 Å (Huang and Ibers, Inorganic Chemistry, 2001; COD 4319682). The relaxed volume is 2.8% smaller. In the measured cell, the relaxed fractional coordinates put every atom within 0.04 Å of its measured place."], "notes_on_the_results": {"notes": ["Relaxed Cs₂Ag₂TiS₄: space group P4_2/mcm, 18 atoms in the primitive cell, 26.60 Å³ per atom, 4.56 g/cm³", "Neighbours: Cs has 8 S (4 at 3.54 and 4 at 3.68 Å) [CsS₈ cube]. Ag has 4 S at 2.52 Å and 2 Ti at 2.97 Å [AgS₄ tetrahedron, angles 97 to 118°]. Ti has 4 S at 2.29 Å and 4 Ag at 2.97 Å [TiS₄ tetrahedron]. S has 1 Ti at 2.29 Å, 2 Ag at 2.52 Å and 4 Cs (2 at 3.54 and 2 at 3.68 Å). The shortest Cs–Cs distance is 3.90 Å and Cs–Ag 4.00 Å.", "Formation energy: −1.045 eV per atom, from bcc Cs (space group Im-3m), fcc Ag (space group Fm-3m), ω-Ti (space group P6/mmm; PBEsol puts this form 14 meV per atom lower than hcp Ti) and orthorhombic S₈ (space group Fddd).", "Magnetism: no moments survive from a start with parallel spins.", "Band gap (PBEsol): 1.45 eV, indirect, from M to Γ. The least direct gap is 1.84 eV, at M."]}, "run_times": {"this_calculation": ["PBEsol single point, 2 runs (18 atoms): 9 s (100 k-points) and 11 s (18 k-points, spin-polarised) on 4 vCPUs (AMD EPYC).", "PBEsol relaxation (18 atoms, 18 k-points, 6 steps): 10 s on 4 vCPUs (AMD EPYC).", "PBEsol single point with band energies, 2 runs (18 atoms, 18 k-points): 7 s (bands at 11 k-points) and 10 s (bands at 30 k-points) on 4 vCPUs (AMD EPYC).", "Together these used 3.1 vCPU-minutes."]}}